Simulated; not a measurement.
{"formula": "La3Ir0.375Ta0.625O7", "space_group": "Cmcm", "property": "random alloy", "of": {"alloy": "La3Ir1-xTaxO7", "x": 0.625}, "method": {"name": "r²SCAN on a special quasirandom cell of 88 atoms, at 0 K and without the entropy of mixing; the gap is HSE06's without spin–orbit coupling, from that cell's highest filled level to its lowest empty one", "program": "The DFT code, and icet 4.0 for the arrangement", "known_error": "In our one test on a magnet of a 4d or 5d metal HSE06's gap was about 2 eV wider than the measured one, and in 44 magnetic insulators of 3d metals it missed by 0.7 eV on average."}, "notes": ["The gap is that of one small arrangement, whose outermost levels may lie on a few atoms, so it can differ in a larger cell.", "In our tests two codes' mixing energies differed by up to 1.3 meV per atom, which here would be 0.06 eV in the interaction parameter.", "Without a U, r²SCAN's gap in a compound with moments on an open d shell can be several times too narrow, or missing.", "HSE06 can hold up the moments of an open d shell, and open a false gap in a compound that is really a metal, or make a real gap far too wide.", "r²SCAN can choose the wrong magnetic order for an end member, or give one to a crystal that really has none.", "Spin–orbit coupling is left out, though it is strong on Ir, and can change or remove the moments, and with them the order and any gap.", "The cell holds only 3 Ir atoms, so it is a rough stand-in for a random alloy.", "The distances are means over each shared site's 6 nearest atoms.", "The formation energy is relative to double hcp La, fcc Ir, bcc Ta and O₂ molecules."], "values": {"band_gap_eV": 1.78, "mixing_energy_meV_per_atom": 1.1, "interaction_parameter_eV_per_shared_site": 0.053, "formation_energy_eV_per_atom": -3.35, "net_spin_moment_μB_per_atom": null, "mean_sizes_of_spin_moments_in_atomic_spheres_μB": {"Ir": 0.8}, "density_g_per_cm3": 7.25, "volume_Å3_per_atom": 14.87, "volume_above_vegards_law_percent": 0.4, "mean_nearest_neighbour_distances_Å": {"Ir–O": 1.98, "Ta–O": 2.0}}, "structure": {"cell": {"a": 11.177, "b": 7.576, "c": 7.727}, "sites": [["La", "4a", 0, 0, 0], ["La", "8g", 0.2246, 0.3035, 0.25], [{"Ir": 0.375, "Ta": 0.625}, "4b", 0, 0.5, 0], ["O", "4c", 0, 0.4304, 0.25], ["O", "8g", 0.1308, 0.0266, 0.25], ["O", "16h", 0.1244, 0.3179, 0.5361]], "relaxed_in": "r²SCAN", "starting_structure": "one between the relaxed La3IrO7 and La3TaO7, both begun in the structure of La3IrO7, which is a calculated one from the Materials Project"}, "ground_state": {"method": "r²SCAN", "program": "dft", "energy_above_hull_meV_per_atom": 1}, "notes_on_the_results": {"notes": ["By a learned potential, La3IrO7 would distort in this structure and gain 2 meV per atom. Its energy and volume leave that out, while the alloy's cell was free to distort, so the mixing energy may be too low, and the departure from Vegard's law may be the distortion's.", "By a learned potential, La3TaO7 would distort in this structure and gain 2 meV per atom. Its energy and volume leave that out, while the alloy's cell was free to distort, so the mixing energy may be too low, and the departure from Vegard's law may be the distortion's.", "The cell's spins were started in the antiferromagnetic order that was found for La3IrO7. No other start was tried, so a lower state may exist, and a real alloy's spins may be disordered. The mixing energy is taken from each end member's own lowest state, which for La3TaO7 has no moments.", "The cell's net moment of 0.02 μB per atom doesn't count as a value, since it depends on how this one arrangement shares the atoms between the two directions of spin.", "The structure is the supercell's average, in La3IrO7's symmetry, and the atoms lie up to 0.32 Å from its sites. A learned potential took the relaxation's first steps, and DFT finished it."]}, "run_times": {"this_property": ["r²SCAN single point, 2 runs (22 atoms): 17 s (96 k-points, light settings) and 27 s (36 k-points, spin-polarised) on 4 vCPUs (AMD EPYC).", "r²SCAN single point, 16 runs (spin-polarised): from 9 s (22 atoms, 96 k-points, light settings) to 61 s (44 atoms, 160 k-points) on 16 vCPUs (AMD EPYC), summing to 6.2 min.", "r²SCAN relaxation, 2 runs (spin-polarised): 24 s (44 atoms, 36 k-points, 4 steps) and 33 s (22 atoms, 128 k-points, 8 steps) on 16 vCPUs (AMD EPYC).", "r²SCAN single point with band energies, 3 runs (44 atoms, 160 k-points, spin-polarised): from 72 s (bands at 17 k-points) to 2.2 min (bands at 65 k-points) on 16 vCPUs, summing to 5.0 min.", "r²SCAN single point with band energies (44 atoms, 24 k-points, bands at 12 k-points, spin-polarised): 88 s on 4 vCPUs (Intel Xeon Platinum 8488C).", "r²SCAN+SOC single point with band energies (44 atoms, 24 k-points, bands at 12 k-points): 11 min on 16 vCPUs (AMD EPYC).", "The learned potential PET-MAD, first guess at the structure, which DFT may not use (22 atoms): 14 s on 4 vCPUs (Intel Xeon).", "r²SCAN single point, 3 runs (22 atoms): from 24 s (36 k-points, spin-polarised) to 25 s (128 k-points) on 4 vCPUs (Intel Xeon), summing to 74 s.", "r²SCAN single point (88 atoms, 45 k-points, spin-polarised): 4.7 min on 16 vCPUs (Intel Xeon).", "r²SCAN relaxation, 2 runs: 12 s (22 atoms, 36 k-points, 5 steps) and 6.3 min (88 atoms, 18 k-points, spin-polarised, 6 steps) on 16 vCPUs (Intel Xeon).", "r²SCAN relaxation (22 atoms, 16 k-points, 5 steps): 16 s on 4 vCPUs (Intel Xeon).", "r²SCAN single point with band energies, 5 runs: from 13 s (22 atoms, 36 k-points, bands at 32 k-points) to 15 min (88 atoms, 45 k-points, bands at 45 k-points, spin-polarised) on 16 vCPUs (Intel Xeon), summing to 41 min.", "The learned potential PET-OMat, relaxations of the shaken end members, with the choice of their supercell (88 atoms): 1.9 min on 4 vCPUs (AMD EPYC).", "icet and the learned potential PET-OMat, search for a special quasirandom structure, and its relaxation to start DFT from (88 atoms): 94 s on 4 vCPUs (AMD EPYC).", "r²SCAN relaxation, unconverged (88 atoms, 18 k-points, spin-polarised, 6 steps): 7.1 min on 16 vCPUs (Intel Xeon).", "HSE06 single point with band energies (88 atoms, 6 k-points, bands at 1 k-point, spin-polarised): 3.5 min on 32 vCPUs (AMD EPYC).", "Together these used 24 vCPU-hours.", "Of these, the runs added for a random alloy's supercell (methods run: r²SCAN, a learned potential, HSE06) used 21 vCPU-hours.", "A calculation may also rest on runs that weren't added for it.", "Its runs, timed or not, include those on its pure end members."]}}